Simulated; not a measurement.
{"formula": "BaS2", "space_group": "C2/c", "property": "orbital make-up of the electronic states", "method": {"name": "r²SCAN+rVV10, with Löwdin's projections of the states", "program": "our DFT code", "known_error": "In our tests on 61 crystals, our DFT code and VASP agreed within 0.05 eV on a centre and 1 point on a share nine times in ten, but another choice of orbitals often changes a share by 10 to 60% of itself, and typically moves a centre by 0.1 eV, or by 0.3 for an early metal's d and 0.7 for a metal's p."}, "notes": ["Our DFT code projects the states on free atoms' orbitals, made orthogonal by Löwdin's method, and our own script averages over energy, so counts and shares are approximate.", "A shell's centre is the mean energy of the middle 80% of its filled states, over all its element's atoms, and its marks are the means around their 10% and 90% points. Its count includes its share of the bonds, so a formally empty shell has one too.", "Energies are from the valence-band top, and states are counted down to −17 eV. A shell may have gaps between its marks, so its centre is a mean and needn't be a level. Weight in a distant band can pull a mark far out, and the centre too.", "The shares of the highest filled and the lowest empty state are means over any states that are degenerate with them. Those within 0.3 eV can differ, since a flatter band nearby can outweigh that state.", "The rest of the states lies in shells that aren't named, such as most elements' outer s, or in no orbital, as between the atoms. Most metals' empty p shells aren't projected on, so their neighbours' counts and shares take in part of that weight.", "The empty d shell of Ba is projected on for the shares, and not for the counts.", "The d shell of Ba is wide enough to take in part of the neighbours' states, so its weight in the filled states can be too high.", "These states are calculated without spin–orbit coupling, which would split Ba 5p.", "The remaining notes are on the crystal's structure and ground state.", "The gap in r²SCAN+rVV10 is typically 20 to 30% too narrow, by our tests."], "caution": "The crystal's structure or ground state is in some doubt; see the notes after the results.", "values": {"filled_shells": {"Ba 5p": {"electrons_per_atom": 6.0, "centre_eV": -12.09, "lower_mark_eV": -12.5, "upper_mark_eV": -11.3}, "S 3p": {"electrons_per_atom": 4.8, "centre_eV": -2.31, "lower_mark_eV": -5.9, "upper_mark_eV": -0.3}}, "shares_within_0.3_eV_of_the_valence_band_top_percent": {"S 3p": 90, "Ba 5d": 7, "the rest": 3}, "shares_within_0.3_eV_of_the_conduction_band_bottom_percent": {"S 3p": 67, "Ba 5d": 13, "the rest": 20}, "shares_of_the_highest_filled_state_percent": {"S 3p": 90, "Ba 5d": 8, "the rest": 2}, "shares_of_the_lowest_empty_state_percent": {"S 3p": 66, "Ba 5d": 17, "the rest": 17}}, "structure": {"cell": {"a": 9.304, "b": 4.742, "c": 9.024, "beta": 118.33}, "sites": [["Ba", "4e", 0, 0.1437, 0.25], ["S", "8f", 0.1612, 0.353, 0.0221]], "relaxed_in": "r²SCAN+rVV10", "starting_structure": "a measured one from the Crystallography Open Database"}, "ground_state": {"method": "r²SCAN+rVV10", "program": "our DFT code", "energy_above_hull_meV_per_atom": 6, "magnetic_order": "none"}, "notes_on_the_results": {"notes": ["The highest energy at which Ba 5p holds most of the states is −11.56 eV, and the next band begins 0.90 eV above that.", "The remaining notes are on the crystal's structure and ground state.", "Learned potentials relaxed some other structures of this formula and put them higher, and DFT didn't calculate them, so one may still be lower."]}, "run_times": {"this_property": ["Our DFT code, r²SCAN+rVV10 single point with density of states, 2 runs (6 atoms, 6×6×6 k-mesh, 14×14×14 k-mesh for the density of states): 18 to 29 s each on 16 vCPUs (AMD EPYC).", "Of these, the runs added for the analysis of the shells used 7.7 vCPU-minutes.", "Of these, the runs added for the analysis of the band edges used 4.8 vCPU-minutes."]}}